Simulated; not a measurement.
{"formula": "Ta2Ru3Sn2", "space_group": "R3m", "property": "orbital make-up of the electronic states", "method": {"name": "r²SCAN, with Löwdin's projections of the states", "program": "our DFT code", "known_error": "In our tests on 61 crystals, our DFT code and VASP agreed within 0.05 eV on a centre and 1 point on a share nine times in ten, but another choice of orbitals often changes a share by 10 to 60% of itself, and typically moves a centre by 0.1 eV, or by 0.3 for an early metal's d and 0.7 for a metal's p."}, "notes": ["Our DFT code projects the states on free atoms' orbitals, made orthogonal by Löwdin's method, and our own script averages over energy, so counts and shares are approximate.", "A shell's centre is the mean energy of the middle 80% of its filled states, over all its element's atoms, and its marks are the means around their 10% and 90% points. Its count includes its share of the bonds, so a formally empty shell has one too.", "Energies are from the valence-band top, and states are counted down to −12 eV, or −17 for Ta 5d, Sn 5s and Sn 5p. A shell may have gaps between its marks, so its centre is a mean and needn't be a level. Weight in a distant band can pull a mark far out, and the centre too.", "The shares of the highest filled and the lowest empty state are means over any states that are degenerate with them. Those within 0.3 eV can differ, since a flatter band nearby can outweigh that state.", "The rest of the states lies in shells that aren't named, such as most elements' outer s, or in no orbital, as between the atoms. Most metals' empty p shells aren't projected on, so their neighbours' counts and shares take in part of that weight.", "These states are calculated without spin–orbit coupling, which would split Sn 5p and Ta 5d.", "The remaining notes are on the crystal's structure and ground state.", "In an intermetallic compound, boride, carbide or silicide of a transition metal, the gap in r²SCAN can be too wide as well as too narrow."], "structure": {"cell": {"a": 4.431, "c": 21.524}, "sites": [["Ta", "3a", 0, 0, 0], ["Ta", "3a", 0, 0, 0.4939], ["Ru", "3a", 0, 0, 0.1239], ["Ru", "3a", 0, 0, 0.6198], ["Ru", "3a", 0, 0, 0.8724], ["Sn", "3a", 0, 0, 0.254], ["Sn", "3a", 0, 0, 0.743]], "relaxed_in": "r²SCAN", "starting_structure": "a calculated one from the Open Quantum Materials Database"}, "values": {"filled_shells": {"Ta 5d": {"electrons_per_atom": 3.7, "centre_eV": -2.83, "lower_mark_eV": -5.6, "upper_mark_eV": -0.9}, "Ru 4d": {"electrons_per_atom": 7.5, "centre_eV": -2.75, "lower_mark_eV": -4.9, "upper_mark_eV": -1.0}, "Sn 5s": {"electrons_per_atom": 1.3, "centre_eV": -8.51, "lower_mark_eV": -9.7, "upper_mark_eV": -3.6}, "Sn 5p": {"electrons_per_atom": 2.8, "centre_eV": -3.79, "lower_mark_eV": -5.9, "upper_mark_eV": -1.1}}, "shares_within_0.3_eV_of_the_valence_band_top_percent": {"Ta 5d": 44, "Ru 4d": 40, "Sn 5p": 8, "the rest": 7}, "shares_within_0.3_eV_of_the_conduction_band_bottom_percent": {"Ta 5d": 80, "Ru 4d": 12, "Sn 5p": 4, "the rest": 3}, "shares_of_the_highest_filled_state_percent": {"Ta 5d": 54, "Ru 4d": 31, "Sn 5p": 3, "the rest": 12}, "shares_of_the_lowest_empty_state_percent": {"Ta 5d": 93, "Ru 4d": 4, "Sn 5p": 1, "the rest": 2}}, "ground_state": {"method": "r²SCAN", "program": "our DFT code", "energy_above_hull_meV_per_atom": 0, "magnetic_order": "none"}, "run_times": {"this_property": ["Our DFT code, r²SCAN single point with density of states (7 atoms, 8×8×8 k-mesh, 15×15×15 k-mesh for the density of states): 27 s on 16 vCPUs (AMD EPYC)."]}}